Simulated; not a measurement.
{"formula": "La(SeO4)F", "space_group": "C2/m", "property": "Bader charges", "method": {"name": "r²SCAN, with Bader's analysis of the density", "program": "our DFT code", "known_error": "In our tests on over 100 crystals, our DFT code's and VASP's mean charges of an element differed by 0.01 e in the median, and by about 0.3 e at most, in perchlorates, where our DFT code's match a calculation with all the electrons."}, "notes": ["Sites are numbered by element in the order of the structure's list, and are given only where an element's atoms differ by 0.05 e or more.", "A Bader charge is not an oxidation state: in a salt it's usually smaller, and in an alloy it also counts how the atoms share the space.", "Our own script averages the atoms' charges, and gives any maximum of the density on a bond between two like atoms of a non-metal or metalloid to those atoms.", "The remaining notes are on the crystal's structure and ground state.", "The gap in r²SCAN is typically 20 to 30% too narrow, by our tests."], "values": {"mean_charges_e": {"La": 2.36, "Se": 3.04, "O": -1.16, "F": -0.77}, "charges_of_unlike_sites_e": {"O1": -1.12, "O2": -1.14, "O3": -1.18}, "mean_basin_volumes_Å3": {"La": 18.1, "Se": 8.3, "O": 17.2, "F": 16.9}}, "structure": {"cell": {"a": 9.522, "b": 7.518, "c": 6.933, "beta": 105.54}, "sites": [["La", "4i", 0.2081, 0, 0.1304], ["Se", "4i", 0.3503, 0, 0.726], ["O", "4i", 0.2475, 0, 0.4979], ["O", "4i", 0.4774, 0, 0.2639], ["O", "8j", 0.1898, 0.3291, 0.1462], ["F", "4i", 0.0257, 0, 0.827]], "relaxed_in": "r²SCAN", "starting_structure": "a calculated one from the Alexandria database"}, "ground_state": {"method": "r²SCAN", "program": "our DFT code", "energy_above_hull_meV_per_atom": 17, "magnetic_order": "none"}, "notes_on_the_results": {"notes": ["The basins leave out 6% of the cell, where the density is under 0.001 electrons per bohr³."]}, "run_times": {"this_property": ["Our DFT code, r²SCAN single point with Bader charges (14 atoms, 180 k-points): 9 s on 16 vCPUs (AMD EPYC)."]}}